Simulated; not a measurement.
{"formula": "Cs2H4TeO6", "space_group": "C2/c", "property": "refractive index and optical absorption", "method": {"name": "r²SCAN+rVV10 by independent particles, moved to HSE06's gap, without excitons, local fields, phonons or spin–orbit coupling", "program": "dft", "known_error": "In our tests on 54 crystals with direct gaps over 1.2 eV, it missed the refractive index measured below the gap by 3% on average, while Abbe numbers were about a quarter too high, and absorption near the edge was often only half the measured."}, "notes": ["Local fields would lower the index and the absorption most for light polarised perpendicular to its layers. In our tests on four layered semiconductors, that index less the one within the layers was 0.2 to 0.6 too high, so a large birefringence may be half the real one, and a small one many times too small or of the wrong sign. If p, d or f levels of Te form a band edge, spin–orbit coupling mixes them, which can brighten a weak or forbidden transition, though not one that parity forbids, and can shrink the spread between polarisations.", "The remaining notes are on the crystal's structure and ground state.", "The gap in r²SCAN+rVV10 is typically 20 to 30% too narrow, by our tests."], "values": {"refractive_index_at_long_wavelengths": 1.63, "electronic_permittivity": 2.65, "refractive_index_at_589_nm": 1.64, "refractive_index_at_589_nm_by_polarisation": {"at 29° from a": 1.64, "along b": 1.64, "at 20° from c": 1.65}, "birefringence_at_long_wavelengths": 0.014, "birefringence_at_589_nm": 0.013, "abbe_number": 54, "onset_of_direct_absorption_at_1_per_μm_eV": 5.16, "onset_above_band_gap_eV": 0.37, "onset_of_direct_absorption_at_10_per_μm_eV": 6.24, "direct_absorption_at_589_nm_per_μm": 0, "efficiency_of_an_ideal_solar_cell_0.5_μm_thick_by_direct_absorption_percent": 0.0}, "structure": {"cell": {"a": 7.248, "b": 12.221, "c": 9.012, "beta": 98.9}, "sites": [["Cs", "4e", 0, 0.1347, 0.25], ["Cs", "4e", 0, 0.8052, 0.25], ["H", "8f", 0.0396, 0.3779, 0.0262], ["H", "8f", 0.2028, 0.4569, 0.4876], ["Te", "4e", 0, 0.4793, 0.25], ["O", "8f", 0.0923, 0.3596, 0.1324], ["O", "8f", 0.0991, 0.4168, 0.6315], ["O", "8f", 0.2406, 0.4688, 0.3866]], "relaxed_in": "r²SCAN+rVV10", "starting_structure": "a guess, made by putting other elements into another crystal's structure, and relaxing or resizing it with learned potentials"}, "ground_state": {"method": "r²SCAN+rVV10", "program": "dft", "energy_above_hull_meV_per_atom": 0, "magnetic_order": "none"}, "notes_on_the_results": {"notes": ["Every transition is moved up by 1.20 eV, which makes the least direct gap 4.79 eV, as in HSE06. That is also its band gap.", "The transition across r²SCAN+rVV10's least direct gap, at Γ, is weak: its Kane energy 2|p|²/m is 0.22 eV, as a mean over polarisations. That is summed over the 2 transitions within about 0.03 eV of the lowest. The first transition at that point whose mean Kane energy is 1 eV or more lies 1.08 eV higher.", "Direct absorption that is under 1 per μm, but can still matter in a thick piece, begins at the least direct gap of 4.79 eV.", "Some polarisation reaches 1 per μm at 4.90 eV, and at 5.58 eV all of them do, a spread of 0.68 eV. The first polarisation lies at 6° from c and the last along b, 90° apart.", "Up to 12 eV, the mean ε₂, smoothed by 0.1 eV, has peaks of 0.92 at 6.8 eV, 2.8 at 10.3 eV and 2.6 at 11.6 eV.", "The onsets share the error of HSE06's gap. In our tests on crystals other than halides to which it gave 4 to 6 eV, HSE06 missed 14 measured band gaps by 0.4 eV on average, nearly always too narrow, and 28 edges of absorption by as much, either way."]}, "run_times": {"this_property": ["HSE06 single point with band energies (26 atoms, 18 k-points, bands at 5 k-points): 34 s on 16 vCPUs (Intel Xeon).", "r²SCAN+rVV10 single point with independent-particle optics (26 atoms, 45 k-points, 157 bands, k·p interpolation between the k-points): 27 s on 16 vCPUs (Intel Xeon).", "r²SCAN+rVV10 single point with independent-particle optics (26 atoms, 45 k-points, 1 k-point for the optics, 47 empty bands): 20 s on 16 vCPUs (Intel Xeon).", "Together these used 22 vCPU-minutes."]}}